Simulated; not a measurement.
{"formula": "Na4Ho3BiO8", "space_group": "R-3m", "property": "relaxed structure and formation energy", "method": {"name": "r²SCAN", "program": "Our DFT code, and our DFT code for spin–orbit coupling", "known_error": "On compounds of trivalent lanthanides with 4f in the core in our tests, it missed measured volumes by 1.5% and five formation enthalpies by 0.1 eV per atom on average. Its competing phases and elements may have used any of our builds. Put on one zero, their energies agreed within 0.13 meV per atom in nine of ten, but about one magnetic run in fifty ended in another state."}, "notes": ["A learned potential took the relaxation's first steps, and DFT finished it. No distortion of lower symmetry was looked for, except any that an order of spins or orbitals brings, so the crystal may be unstable against one.", "The values with spin–orbit coupling rest on a further run, with no atom moved. All the others leave it out. In our tests on four compounds of Pb, formation energies lay 0.12 eV per atom below measured enthalpies on average without the coupling, and 0.03 below with it.", "The hull is built from a list of measured and predicted phases of these elements, in the same method. Most of those were relaxed by a learned potential and then loosely by DFT, which in a few left the potential's cell as it was.", "A label such as Na1 counts that element's sites, in the structure's order.", "Our list of phases has no other structure of this formula, so none was compared.", "Ho is calculated as trivalent, with its 4f electrons held in the core, so their moment and levels are left out. Its PAW file is pslibrary's, regenerated with an added f projector that was set by agreement with VASP.", "The gap in r²SCAN is usually too narrow, but the 4f levels that are left out, above all Pr's and Tb's, can really lie inside a wide gap, and make the real one narrower still.", "With spin–orbit coupling a gap in r²SCAN is usually too narrow, so it needn't be nearer the real one than the gap without."], "caution": "Some of these results are doubtful; see the notes after them.", "values": {"formation_energy_eV_per_atom": -2.663, "energy_above_hull_meV_per_atom": 29, "band_gap_eV": 3.64, "density_g_per_cm3": 6.89, "volume_Å3_per_atom": 13.91, "magnetic_order_without_4f_moments": "none", "formation_energy_with_spin_orbit_eV_per_atom": -2.635, "band_gap_with_spin_orbit_eV": 3.17, "dimensions_of_bonding": 3, "is_polar": false, "nearest_neighbours_Å": {"Ho–O": 2.28, "Bi–O": 2.37, "Na–O": 2.45}, "neighbours": {"Na1": "6 O at 2.45 Å [NaO₆ octahedron, angles 84 to 96°]", "Na2": "6 O at 2.54 Å [NaO₆ octahedron, angles 84 to 96°]", "Ho": "6 O (4 at 2.28 and 2 at 2.29 Å) [HoO₆ octahedron, angles 83 to 97°]", "Bi": "6 O at 2.37 Å [BiO₆ octahedron, angles 83 to 97°]", "O1": "3 Ho at 2.29 Å and 3 Na at 2.54 Å", "O2": "2 Ho at 2.28 Å, 1 Bi at 2.37 Å and 3 Na (1 at 2.45 and 2 at 2.54 Å)"}, "shortest_distances_of_other_pairs_Å": {"Na–Ho": 3.39, "Na–Bi": 3.39, "Na–Na": 3.41, "Ho–Ho": 3.41, "Ho–Bi": 3.41}, "lowest_mixture_of_other_formulas": [{"formula": "NaHoO2", "space_group": "C2/c", "share_of_atoms": 0.75, "formation_energy_eV_per_atom": -3.097, "structure_is_from": "the Materials Project"}, {"formula": "NaBiO2", "space_group": "C2/c", "share_of_atoms": 0.25, "formation_energy_eV_per_atom": -1.479, "structure_is_from": "the Materials Project"}], "energy_above_that_mixture_meV_per_atom": 29}, "structure": {"cell": {"a": 6.827, "c": 16.546}, "sites": [["Na", "3a", 0, 0, 0], ["Na", "9e", 0.5, 0, 0], ["Ho", "9d", 0.5, 0, 0.5], ["Bi", "3b", 0, 0, 0.5], ["O", "6c", 0, 0, 0.2368], ["O", "18h", 0.1602, 0.8398, 0.094]], "relaxed_in": "r²SCAN", "before_relaxation": {"source": "a calculated one from the Alexandria database", "space_group": "R-3m", "cell": {"a": 6.886, "c": 16.829}, "sites": [["Na", "3a", 0, 0, 0], ["Na", "9e", 0.5, 0, 0], ["Ho", "9d", 0.5, 0, 0.5], ["Bi", "3b", 0, 0, 0.5], ["O", "6c", 0, 0, 0.236], ["O", "18h", 0.1601, 0.8399, 0.0946]]}}, "notes_on_the_results": {"notes": ["Through its 6 O, Na1 shares edges with 6 Na and 6 Ho, and corners with 6 Bi. Through its 6 O, Na2 shares edges with 6 Na, 4 Ho and 2 Bi, and corners with 6 Ho. Through its 6 O, Ho shares edges with 6 Na, 4 Ho and 2 Bi, and corners with 6 Na. Through its 6 O, Bi shares edges with 6 Na and 6 Ho, and corners with 6 Na.", "The formation energy is relative to bcc Na, hcp Ho (with weak ferromagnetic 5d moments in r²SCAN; another order or stacking of that metal may lie slightly lower), rhombohedral Bi and O₂ molecules.", "Formation energies here have false steps from one lanthanide to the next. In our tests against measurement, and relative to La₂O₃, the sesquioxides in plain r²SCAN are bound too weakly by 0.4 eV for each Pr, 0.25 for Nd and 0.1 for Sm, and too strongly for Tb to Tm. The steps are smaller in alloys. The energy above the hull mostly cancels these steps. These calculations overstate the lanthanides' contraction. In our r²SCAN tests against measured cells, insulators' volumes were typically 2% too large with Pr or Nd and 1 to 2% too small with Dy to Tm, against 0.5% too large with Y, La or Lu.", "No moments survive from a start with parallel spins.", "Whether the band gap is direct is left open, since the calculated cell is nearly 4 copies of a smaller one, whose bands it folds together.", "The earlier builds can't add it with PAW files that hold 4f electrons in the core. The two runs' gaps are 3.16 eV with the coupling and 3.64 eV without it, and the gap that is given adds that change to the ground state's own."]}, "run_times": {"relaxation_and_ground_state": ["The learned potential PET-OMat, first guess at the structure, which DFT may not use (16 atoms): 7 s on 4 vCPUs (AMD EPYC).", "Our DFT code, r²SCAN single point, 2 runs (16 atoms): 7 s (6×6×6 k-mesh) and 24 s (50 k-points, spin-polarised) on 4 vCPUs.", "Our DFT code, r²SCAN relaxation (16 atoms, 50 k-points, 5 steps): 6 s on 4 vCPUs (AMD EPYC).", "Our DFT code, r²SCAN single point with band energies, 3 runs (16 atoms, 50 k-points): from 4 s (bands at 15 k-points) to 7 s (bands at 33 k-points) on 4 vCPUs (AMD EPYC), summing to 16 s.", "Our DFT code, r²SCAN single point with band energies (16 atoms, 3×3×3 k-mesh, bands at 11 k-points): 16 s on 4 vCPUs (Intel Xeon).", "Our DFT code, r²SCAN+SOC single point with band energies (16 atoms, 3×3×3 k-mesh, bands at 11 k-points, with a search for the band edges over many further k-points): 39 s on 4 vCPUs (AMD EPYC).", "Together these used 7.7 vCPU-minutes."]}}